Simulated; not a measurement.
{"formula": "ZnSiSb2", "space_group": "I-42d", "property": "surface energy and band edges", "of": {"face": "(1 0 1)", "termination": "half a plane of Sb, with Zn at 0.67 Å, Sb at 1.37 Å and Si at 2.02 Å beneath it as cut"}, "method": {"name": "r²SCAN+rVV10 on a slab, with HSE06 for the band edges that are marked so", "program": "dft", "known_error": "In our tests on ten faces, ionisation energies were on average 0.4 eV off in HSE06 and 0.8 in r²SCAN, and up to 1.1 and 1.7 too low (MgO), and seven faces' affinities 0.3 and 0.4 eV off on average, and up to 0.9 and 1.2; the surface energy is untested."}, "notes": ["The band edges are the crystal's own, and leave out the face's states in the gap.", "The cut leaves half of one plane on each side, and a face that ends in a whole plane can have very different values.", "The cut breaks 7.4 Zn–Sb (2.62 Å) and 2.5 Si–Sb (2.59 Å) bonds per nm², for the two new faces together.", "The slab is bare and stoichiometric. A learned potential (PET-OMat) chose its cut and starting positions, from which r²SCAN+rVV10 relaxed it, with its middle held. A reconstruction may have been missed.", "The remaining notes are on the crystal's structure and ground state.", "Without spin–orbit coupling, a narrow gap in r²SCAN+rVV10 of a compound of Sb, Te, Hg or Tl can be too wide as well as too narrow.", "With spin–orbit coupling a gap in r²SCAN+rVV10 is usually too narrow, so it needn't be nearer the real one than the gap without."], "caution": "Some of these results are doubtful; see the notes after them.", "structure": {"cell": {"a": 6.038, "c": 11.898}, "sites": [["Zn", "4a", 0, 0, 0], ["Si", "4b", 0, 0, 0.5], ["Sb", "8d", 0.2541, 0.25, 0.125]], "relaxed_in": "r²SCAN+rVV10", "starting_structure": "a calculated one from the Alexandria database", "slab": {"atoms": 64, "thickness_A": 21.5, "surface_cell": {"a": 6.04, "b": 13.34, "gamma": 90.0}}}, "values": {"surface_energy_J_per_m2": 0.71, "ionisation_energy_eV": 4.42, "electron_affinity_eV": 3.58, "ionisation_energy_hse06_eV": 4.53, "electron_affinity_hse06_eV": 3.35, "gap_at_face_eV": 0.49, "empty_surface_states_below_conduction_bottom_eV": 0.34, "tensile_surface_stress_averaged_over_directions_N_per_m": 1.6, "outer_atoms_move_out_from_slab_middle_A": {"Sb": -0.17}}, "ground_state": {"method": "r²SCAN+rVV10", "program": "dft", "energy_above_hull_meV_per_atom": 40, "magnetic_order": "none"}, "notes_on_the_results": {"notes": ["Relaxing forms new Zn–Si bonds of 2.43 Å.", "It moves Zn atoms by up to 2.5 Å, so the values are of a face that has rearranged, and may no longer end as it was cut.", "The values leave out spin–orbit coupling, which takes the crystal's gap from 0.83 to 0.64 eV, and can move both band edges."]}, "run_times": {"this_property": ["The learned potential PET-OMat, first guess at the structure, which DFT may not use (8 atoms): 9 s on 4 vCPUs (AMD EPYC).", "The learned potential PET-OMat, screening and relaxations of candidate slabs, 3 runs (at most 128 atoms): from 27 s (1 face) to 4.8 min (13 faces) on 16 vCPUs (AMD EPYC), summing to 6.3 min.", "r²SCAN+rVV10 relaxation in a fixed cell, 6 runs (cell with vacuum): from 34 s (24 atoms, 16 k-points, 5 steps) to 1.8 min (64 atoms, 8 k-points, 8 steps) on 16 vCPUs (AMD EPYC), summing to 7.5 min.", "r²SCAN+rVV10 single point, 13 runs: from 13 s (16 atoms, 96 k-points) to 2.6 min (64 atoms, 49 k-points, cell with vacuum) on 16 vCPUs (AMD EPYC), summing to 9.6 min.", "r²SCAN+rVV10 single point (24 atoms, 9 k-points, cell with vacuum): 33 s on 4 vCPUs (AMD EPYC).", "r²SCAN+rVV10 single point, 2 runs: 7 s (8 atoms, 128 k-points) and 38 s (16 atoms, 105 k-points) on 4 vCPUs (Intel Xeon 6975P-C).", "r²SCAN+rVV10 single point with band energies, 3 runs (cell with vacuum): from 60 s (40 atoms, 16 k-points, bands at 20 k-points) to 2.6 min (64 atoms, 15 k-points, bands at 14 k-points) on 16 vCPUs (AMD EPYC), summing to 5.7 min.", "r²SCAN+rVV10 single point with band energies, 2 runs (8 atoms, bands at 1 k-point): 11 s (75 k-points) and 13 s (5×5×5 k-mesh) on 4 vCPUs (AMD EPYC).", "HSE06 single point with band energies (8 atoms, 75 k-points, bands at 5 k-points): 28 s on 16 vCPUs (AMD EPYC).", "HSE06 single point, 3 runs (cell with vacuum): from 75 s (24 atoms, 9 k-points) to 3.6 min (48 atoms, 6 k-points) on 16 vCPUs (AMD EPYC), summing to 8.4 min.", "Together these used 10 vCPU-hours.", "These runs were for 4 cuts of its faces together."]}}